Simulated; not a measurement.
{"formula": "TlCr5Se8", "space_group": "C2/m", "property": "magnetic ordering temperature, exchange couplings and magnons", "method": {"name": "r²SCAN fit to collinear orders' energies, with a classical Monte Carlo", "program": "The DFT code and UppASD 6.0.2", "known_error": "On insulators in our tests, it came within a quarter of the measured ordering temperature for 8 of 17, and was mostly too high."}, "notes": ["The couplings are from the energies of collinear orders, with the relaxed crystal held. 40 runs were made, in cells of up to 42 atoms. The k-meshes have 75 to 192 points.", "The Curie–Weiss temperature is much rougher than an ordering temperature, and can have the wrong sign where couplings compete.", "A coupling's neighbours are the number of such pairs that an atom of its first site has, on average.", "With the same couplings, quantum spins S would have mean-field and Curie–Weiss temperatures (S + 1)/S times as large as these classical ones.", "For Cr, Mn, Fe and Ni, r²SCAN's couplings are about 1.2 to 2.2 times too strong (judging by Alaei et al., arXiv:2504.15764). Classical spins order too low, which partly hides that in the temperature.", "An element's sites are numbered as they come in the structure.", "The values leave out spin–orbit coupling.", "The remaining notes are on the crystal's structure and ground state.", "r²SCAN can choose the wrong magnetic order, or give one to a crystal that really has none."], "caution": "The crystal's structure or ground state is in some doubt; see the notes after the results.", "structure": {"cell": {"a": 18.949, "b": 3.665, "c": 9.089, "beta": 105.32}, "sites": [["Tl", "2a", 0, 0, 0], ["Cr", "2d", 0, 0.5, 0.5], ["Cr", "4i", 0.1578, 0, 0.4743], ["Cr", "4i", 0.2044, 0, 0.8343], ["Se", "4i", 0.0761, 0, 0.6515], ["Se", "4i", 0.2619, 0, 0.3441], ["Se", "4i", 0.3299, 0, 0.0109], ["Se", "4i", 0.4164, 0, 0.6775]], "relaxed_in": "r²SCAN", "starting_structure": "a measured one from the Crystallography Open Database"}, "values": {"curie_temperature_K": 145, "mean_field_temperature_K": 259, "curie_weiss_temperature_K": 233, "model_keeps_the_order": true, "magnon_bandwidth_meV": 73, "spin_wave_stiffness_meV_Å2": 63, "exchange_stiffness_pJ_per_m": 1.2, "mean_spins_with_what_they_induce_μB": {"Cr1": 3.0, "Cr2": 3.0, "Cr3": 3.0}, "chief_couplings": [{"pair": "Cr2–Cr3", "distance_Å": 3.16, "neighbours": 1, "J_meV": 0.9}, {"pair": "Cr2–Cr3", "distance_Å": 4.68, "neighbours": 2, "J_meV": 3.8}, {"pair": "Cr2–Cr3", "distance_Å": 4.84, "neighbours": 2, "J_meV": 0.6}, {"pair": "Cr2–Cr3", "distance_Å": 6.11, "neighbours": 1, "J_meV": 1.6}, {"pair": "Cr2–Cr3", "distance_Å": 6.4, "neighbours": 2, "J_meV": -0.14}, {"pair": "Cr2–Cr3", "distance_Å": 6.69, "neighbours": 1, "J_meV": 1.7}, {"pair": "Cr3–Cr3", "distance_Å": 3.56, "neighbours": 2, "J_meV": 16.5}, {"pair": "Cr3–Cr3", "distance_Å": 3.67, "neighbours": 2, "J_meV": 13.9}, {"pair": "Cr1–Cr2", "distance_Å": 3.57, "neighbours": 4, "J_meV": 8.4}, {"pair": "Cr1–Cr2", "distance_Å": 6.43, "neighbours": 2, "J_meV": 0.22}, {"pair": "Cr1–Cr2", "distance_Å": 7.4, "neighbours": 4, "J_meV": -0.8}, {"pair": "Cr1–Cr1", "distance_Å": 3.67, "neighbours": 2, "J_meV": 4.5}, {"pair": "Cr2–Cr2", "distance_Å": 3.67, "neighbours": 2, "J_meV": 11.2}, {"pair": "Cr2–Cr2", "distance_Å": 3.86, "neighbours": 2, "J_meV": 4.7}, {"pair": "Cr2–Cr2", "distance_Å": 6.12, "neighbours": 1, "J_meV": -0.48}, {"pair": "Cr2–Cr2", "distance_Å": 7.13, "neighbours": 2, "J_meV": -3.8}, {"pair": "Cr1–Cr3", "distance_Å": 4.62, "neighbours": 4, "J_meV": 1.9}, {"pair": "Cr1–Cr3", "distance_Å": 6.95, "neighbours": 4, "J_meV": -0.6}]}, "measured": ["The measured magnetic order is antiferromagnetic, by magnetic measurements, at low temperature (Bensch et al., Journal of Solid State Chemistry, 1999).", "The measured Néel temperature is about 55 K, by magnetic measurements (Bensch et al., Journal of Solid State Chemistry, 1999).", "A real order can be non-collinear, or repeat over a longer distance than any of the few arrangements that are calculated."], "ground_state": {"method": "r²SCAN", "program": "dft", "energy_above_hull_meV_per_atom": 0, "magnetic_order": "ferromagnetic"}, "notes_on_the_results": {"notes": ["They are fitted to E = −Σ J e·e over pairs of unit vectors, so a positive J favours parallel spins. There are 29 couplings, out to 7.4 Å, which take in those of longer bonds. Of the couplings, 11 are too small to tell from none, and taken as none. The fit misses the energies by 0.30 meV per spin, where those energies span 44 meV per spin.", "All of one atom's couplings add up to: Cr1 +45.1, Cr2 +52.0, Cr3 +76.3 meV.", "In the model this order is stable against every small turn, so no spiral, canting or other order lies lower.", "The magnons are from linear spin-wave theory without anisotropy. Their stiffness is the geometric mean of three principal values that run from 36 to 120 meV Å².", "The remaining notes are on the crystal's structure and ground state.", "The gap depends on the magnetic order: on the k-points of the final runs in r²SCAN, an order with opposed spins at +3.5 meV per Cr has a gap about 0.4 eV wider than the given order's.", "Without a U, the gap in r²SCAN of a compound with moments on an open d shell can be several times too narrow."]}, "run_times": {"this_property": ["r²SCAN single point, 22 runs (spin-polarised): from 51 s (28 atoms, 96 k-points) to 9.9 min (42 atoms, 75 k-points) on 16 vCPUs (Intel Xeon), summing to 80 min.", "r²SCAN single point, 18 runs (spin-polarised): from 64 s (14 atoms, 192 k-points) to 10 min (28 atoms, 96 k-points) on 4 vCPUs (Intel Xeon), summing to 68 min.", "UppASD, classical Heisenberg Monte Carlo temperature scan with the model's ground state and spin waves (5 spins and 48 couplings per cell, supercells of some thousands of spins): 24 s on 16 vCPUs (AMD EPYC).", "Together these used 26 vCPU-hours."]}}